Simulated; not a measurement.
{"formula": "BeSiN2", "space_group": "Pna2_1", "property": "lattice thermal conductivity", "of": {"temperature_K": 300}, "method": {"name": "the phonons' Boltzmann equation with three-phonon, four-phonon and isotope scattering, and wave-like tunnelling between branches, on forces from r²SCAN", "program": "The DFT code, phono3py 4.13 and FourPhonon 1.3, with our own scripts for the force constants", "known_error": "In our test of r²SCAN near 300 K on 44 crystals that are bonded in three dimensions, it lay typically 13% above single crystals' measured values and 50% above polycrystals', and one in ten was off by a factor of 2."}, "notes": ["The crystal is taken as perfectly ordered, and any mixing of its elements on one kind of site, as in a solid solution, would usually lower the conductivity, and greatly if their masses differ widely.", "The conductivity is a mean over directions, for the perfect lattice as it is at 0 K, whether or not that survives to this temperature.", "The force constants were fitted to the forces in 86 randomly displaced supercells, with Born charges found by perturbation theory with r²SCAN.", "The strongest bonds set the cubic forces' share, which says little of a loosely held atom.", "The carriers' medians are weighted by the heat that each mode carries, and that of the free path needn't be the product of the other two. These medians follow whichever modes still carry the heat, so more scattering can raise them.", "Branches are counted from the lowest at each wavevector.", "The phonons' mesh has 441 wavevectors, and a listed mode's share of the heat is that of all its equivalent wavevectors together. The modes nearest Γ also stand for the longer waves that the mesh misses, so their shares, and those of the lowest frequencies, depend on the mesh.", "The grains' walls are taken to scatter every phonon.", "Wavevectors q are in the reciprocal axes of the conventional cell.", "The remaining notes are on the crystal's structure and ground state.", "The gap in r²SCAN is typically 20 to 30% too narrow, by our tests."], "values": {"conductivity_W_per_m_K": 140, "conductivity_by_axis_W_per_m_K": {"a": 150, "b": 140, "c": 150}, "isotopically_pure_conductivity_W_per_m_K": 150, "conductivity_in_100_nm_grains_W_per_m_K": 55, "lattice_thermal_diffusivity_mm2_per_s": 57, "isochoric_heat_capacity_MJ_per_m3_K": 2.52, "heat_carriers": {"median_free_path_nm": 190, "median_speed_km_per_s": 6.8, "median_lifetime_ps": 27, "percent_of_heat_capacity_that_carries_half_the_heat": 2.6}, "frequency_below_which_heat_is_carried_cm-1": {"50%": 194, "90%": 443}, "percent_of_heat_by_frequency_cm-1": {"0 to 100": 16, "100 to 200": 36, "200 to 300": 29, "300 to 400": 6, "400 to 500": 7, "500 to 600": 5, "over 600": 1}, "percent_of_heat_by_branch": {"1": 30, "2": 26, "3": 21, "4": 4, "5": 3, "6": 1, "7 to 48": 16}, "modes_that_carry_the_most_heat": [{"branch": 3, "at": "q = (1/7, 1/7, 1/9)", "equivalent_wavevectors": 8, "frequency_cm-1": 178, "speed_km_per_s": 11, "lifetime_ps": 28, "percent_of_heat": 2.0}, {"branch": 3, "at": "q = (0, 1/7, 1/9)", "equivalent_wavevectors": 4, "frequency_cm-1": 136, "speed_km_per_s": 12, "lifetime_ps": 49, "percent_of_heat": 1.9}, {"branch": 2, "at": "q = (0, 0, 1/9)", "equivalent_wavevectors": 2, "frequency_cm-1": 57, "speed_km_per_s": 7.0, "lifetime_ps": 220, "percent_of_heat": 1.8}, {"branch": 2, "at": "q = (0, 1/7, 0)", "equivalent_wavevectors": 2, "frequency_cm-1": 65, "speed_km_per_s": 7.7, "lifetime_ps": 160, "percent_of_heat": 1.6}, {"branch": 3, "at": "q = (1/7, 1/7, 0)", "equivalent_wavevectors": 4, "frequency_cm-1": 157, "speed_km_per_s": 12, "lifetime_ps": 37, "percent_of_heat": 1.6}, {"branch": 1, "at": "q = (1/7, 1/7, 1/9)", "equivalent_wavevectors": 8, "frequency_cm-1": 112, "speed_km_per_s": 7.4, "lifetime_ps": 53, "percent_of_heat": 1.6}, {"branch": 3, "at": "q = (1/7, 0, 1/9)", "equivalent_wavevectors": 4, "frequency_cm-1": 148, "speed_km_per_s": 12, "lifetime_ps": 38, "percent_of_heat": 1.6}, {"branch": 1, "at": "q = (0, 1/7, 1/9)", "equivalent_wavevectors": 4, "frequency_cm-1": 84, "speed_km_per_s": 7.4, "lifetime_ps": 96, "percent_of_heat": 1.6}], "heat_capacity_weighted_anharmonic_linewidth_percent_of_frequency": 0.16, "cubic_forces_at_classical_thermal_displacements_percent_of_harmonic": 10, "four_phonon_percent_of_heat_carrying_phonons_scattering": 2, "tunnelling_percent_of_conductivity": 0}, "structure": {"cell": {"a": 4.971, "b": 5.741, "c": 4.673}, "sites": [["Be", "4a", 0.083, 0.1252, 0], ["Si", "4a", 0.0851, 0.625, -0.0003], ["N", "4a", 0.0847, 0.1281, 0.3795], ["N", "4a", 0.079, 0.6221, 0.374]], "relaxed_in": "r²SCAN", "starting_structure": "a measured one from the Crystallography Open Database"}, "ground_state": {"method": "r²SCAN", "program": "dft", "energy_above_hull_meV_per_atom": 0, "magnetic_order": "none"}, "notes_on_the_results": {"notes": ["The conductivity would be 2% higher without four-phonon scattering, and 2% lower in the relaxation-time approximation.", "Our own correction for the longest sound waves, which phono3py's mesh samples poorly, gives 12% of the conductivity.", "A separate calculation of its harmonic spectrum, by frozen waves, found no imaginary mode at its own wavevectors."]}, "run_times": {"this_property": ["Drawing of randomly displaced supercells: 2 s on 4 vCPUs (Intel Xeon).", "r²SCAN single point, 62 runs: from 4 s (64 atoms, 2×2×2 k-mesh) to 19 s (80 atoms, 6 k-points) on 16 vCPUs, summing to 8.6 min.", "r²SCAN single point, 28 runs: from 7 s (48 atoms, 2×2×2 k-mesh) to 27 s (80 atoms, 4 k-points) on 4 vCPUs, summing to 6.9 min.", "r²SCAN DFPT permittivity and Born charges with their ground state (16 atoms, 72 k-points, 288-point k-mesh for the field's response in a reduced basis): 30 s on 16 vCPUs (AMD EPYC).", "phono3py and FourPhonon, phonon Boltzmann transport with three-phonon scattering and randomly sampled four-phonon processes, after a fit of force constants to given forces (16 atoms, 441 three-phonon q-points): 3.6 min on 16 vCPUs (AMD EPYC).", "Together these used 3.9 vCPU-hours."]}}